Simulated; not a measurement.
{"formula": "LaBi2O4Se", "space_group": "P4/mmm", "property": "orbital make-up of the electronic states", "method": {"name": "r²SCAN, with Löwdin's projections of the states", "program": "our DFT code", "known_error": "In our tests on 61 crystals, our DFT code and VASP agreed within 0.05 eV on a centre and 1 point on a share nine times in ten, but another choice of orbitals often changes a share by 10 to 60% of itself, and typically moves a centre by 0.1 eV, or by 0.3 for an early metal's d and 0.7 for a metal's p."}, "notes": ["Our DFT code projects the states on free atoms' orbitals, made orthogonal by Löwdin's method, and our own script averages over energy, so counts and shares are approximate.", "A shell's centre is the mean energy of the middle 80% of its filled states, over all its element's atoms, and its marks are the means around their 10% and 90% points. Its count includes its share of the bonds, so a formally empty shell has one too.", "What a shell has below the lowest energy that is counted, as in the 2s bands of N, O and F, is left out, so its count can be short.", "Energies are from the Fermi level, and states are counted down to −12 eV, or −17 for Bi 6s. A shell may have gaps between its marks, so its centre is a mean and needn't be a level. Weight in a distant band can pull a mark far out, and the centre too.", "Densities of states are of both spins, and are converged to about 5%, except beside narrow peaks and in dips. Those at the Fermi level are averaged over about 0.1 eV, so beside a steep edge they take in its tail.", "The rest of the states lies in shells that aren't named, such as most elements' outer s, or in no orbital, as between the atoms. Most metals' empty p shells aren't projected on, so their neighbours' counts and shares take in part of that weight.", "The d shell of La is wide enough to take in part of the neighbours' states, so its weight in the filled states and at the Fermi level can be too high.", "The f shell of La is empty in the free atom, so its count is mixed in from other states, and its weight in the filled states and at the Fermi level depends much on the projection.", "These states are calculated without spin–orbit coupling, which would split Bi 6p and Se 4p.", "The remaining notes are on the crystal's structure and ground state.", "Without a U, r²SCAN can turn an insulating oxide or halide with moments into a metal.", "r²SCAN can give a metal moments that are too large, or that the real one lacks, and can choose the wrong order."], "caution": "The crystal's structure or ground state is in some doubt; see the notes after the results.", "structure": {"cell": {"a": 3.936, "c": 9.496}, "sites": [["La", "1a", 0, 0, 0], ["Bi", "2h", 0.5, 0.5, 0.2751], ["O", "4i", 0, 0.5, 0.1607], ["Se", "1b", 0, 0, 0.5]], "relaxed_in": "r²SCAN", "starting_structure": "a calculated one from the Alexandria database"}, "values": {"filled_shells": {"La 5d": {"electrons_per_atom": 1.1, "centre_eV": -2.98, "lower_mark_eV": -4.7, "upper_mark_eV": -1.3}, "La 4f": {"electrons_per_atom": 0.2, "centre_eV": -1.76, "lower_mark_eV": -3.9, "upper_mark_eV": -0.8}, "Bi 6s": {"electrons_per_atom": 1.7, "centre_eV": -8.7, "lower_mark_eV": -10.5, "upper_mark_eV": -1.7}, "Bi 6p": {"electrons_per_atom": 1.5, "centre_eV": -3.54, "lower_mark_eV": -5.1, "upper_mark_eV": -1.5}, "O 2p": {"electrons_per_atom": 4.9, "centre_eV": -2.4, "lower_mark_eV": -4.8, "upper_mark_eV": -1.0}, "Se 4p": {"electrons_per_atom": 4.6, "centre_eV": -0.93, "lower_mark_eV": -3.2, "upper_mark_eV": -0.3}}, "states_at_the_fermi_level_per_eV_per_atom": 0.18, "mean_states_per_eV_per_atom_in_ranges_from_the_fermi_level": {"−1.5 to 0 eV": 0.88, "−0.3 to 0 eV": 0.36, "0 to 0.3 eV": 0.16, "0 to 1.5 eV": 0.083}, "shares_at_the_fermi_level_percent": {"Se 4p": 63, "O 2p": 20, "Bi 6s": 8, "Bi 6p": 5, "La 5d": 1, "La 4f": 1, "the rest": 2}, "states_at_the_fermi_level_per_eV_per_atom_of_its_element": {"La 5d": 0.015, "La 4f": 0.008, "Bi 6s": 0.06, "Bi 6p": 0.033, "O 2p": 0.071, "Se 4p": 0.9}}, "ground_state": {"method": "r²SCAN", "program": "our DFT code", "energy_above_hull_meV_per_atom": 80, "magnetic_order": "ferromagnetic", "kind_of_order_is_decided_in_this_method": false}, "notes_on_the_results": {"notes": ["Within 1.5 eV of the Fermi level the density of states, per eV and atom and averaged over about 0.1 eV, is highest (1.43) at −1.15 eV. It stays above half of that from −1.58 to −0.83 eV, which reaches beyond those 1.5 eV. Unaveraged, it is under 0.002, as in a gap or a very light band, from about +0.93 to +1.63 eV.", "The remaining notes are on the crystal's structure and ground state.", "The magnetic order is undecided, since the lowest states are too close to rank with confidence."]}, "run_times": {"this_property": ["Our DFT code, r²SCAN single point with density of states (8 atoms, 324 k-points, 2,023-point k-mesh for the density of states, spin-polarised): 24 s on 16 vCPUs (AMD EPYC)."]}}